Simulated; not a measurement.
{"formula": "SrPt4Si4", "space_group": "I4/m", "property": "orbital make-up of the electronic states", "method": {"name": "r²SCAN, with Löwdin's projections of the states", "program": "our DFT code", "known_error": "In our tests on 61 crystals, our DFT code and VASP agreed within 0.05 eV on a centre and 1 point on a share nine times in ten, but another choice of orbitals often changes a share by 10 to 60% of itself, and typically moves a centre by 0.1 eV, or by 0.3 for an early metal's d and 0.7 for a metal's p."}, "notes": ["Our DFT code projects the states on free atoms' orbitals, made orthogonal by Löwdin's method, and our own script averages over energy, so counts and shares are approximate.", "A shell's centre is the mean energy of the middle 80% of its filled states, over all its element's atoms, and its marks are the means around their 10% and 90% points. Its count includes its share of the bonds, so a formally empty shell has one too.", "Energies are from the Fermi level, and states are counted down to −12 eV, or −17 for Si 3p. A shell may have gaps between its marks, so its centre is a mean and needn't be a level. Weight in a distant band can pull a mark far out, and the centre too.", "Densities of states are of both spins, and are converged to about 5%, except beside narrow peaks and in dips. Those at the Fermi level are averaged over about 0.1 eV, so beside a steep edge they take in its tail.", "The rest of the states lies in shells that aren't named, such as most elements' outer s, or in no orbital, as between the atoms. Most metals' empty p shells aren't projected on, so their neighbours' counts and shares take in part of that weight.", "The empty d shell of Sr is projected on for the shares, and not for the counts.", "The d shell of Sr is wide enough to take in part of the neighbours' states, so its weight at the Fermi level can be too high.", "These states are calculated without spin–orbit coupling, which would split Pt 5d."], "structure": {"cell": {"a": 8.377, "c": 4.63}, "sites": [["Sr", "2a", 0, 0, 0], ["Pt", "8h", 0.1848, 0.3345, 0], ["Si", "8h", 0.1154, 0.6148, 0]], "relaxed_in": "r²SCAN", "starting_structure": "a calculated one from the Alexandria database"}, "values": {"filled_shells": {"Pt 5d": {"electrons_per_atom": 9.0, "centre_eV": -4.79, "lower_mark_eV": -7.2, "upper_mark_eV": -2.9}, "Si 3p": {"electrons_per_atom": 2.9, "centre_eV": -5.08, "lower_mark_eV": -9.3, "upper_mark_eV": -1.5}}, "states_at_the_fermi_level_per_eV_per_atom": 0.19, "mean_states_per_eV_per_atom_in_ranges_from_the_fermi_level": {"−1.5 to 0 eV": 0.17, "−0.3 to 0 eV": 0.16, "0 to 0.3 eV": 0.3, "0 to 1.5 eV": 0.33}, "shares_at_the_fermi_level_percent": {"Si 3p": 32, "Sr 4d": 26, "Pt 5d": 17, "the rest": 24}, "states_at_the_fermi_level_per_eV_per_atom_of_its_element": {"Sr 4d": 0.45, "Pt 5d": 0.074, "Si 3p": 0.14}}, "ground_state": {"method": "r²SCAN", "program": "our DFT code", "energy_above_hull_meV_per_atom": 0, "magnetic_order": "none"}, "notes_on_the_results": {"notes": ["Within 1.5 eV of the Fermi level the density of states, per eV and atom and averaged over about 0.1 eV, is highest (0.42) at +0.50 eV. Within 1.5 eV of the Fermi level it is lowest (0.13) at −0.50 eV."]}, "run_times": {"this_property": ["Our DFT code, r²SCAN single point with density of states, 2 runs (9 atoms, 9×9×9 k-mesh, 16×16×16 k-mesh for the density of states): 23 to 38 s each on 16 vCPUs (AMD EPYC).", "Of these, the runs added for the analysis of the shells (methods run: r²SCAN) used 6.1 vCPU-minutes.", "Of these, the runs added for the analysis of the Fermi level (methods run: r²SCAN) used 10 vCPU-minutes.", "A calculation may also rest on runs that weren't added for it."]}}